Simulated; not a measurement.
{"formula": "CuSc6Se5", "space_group": "C2/m", "property": "Bader charges", "method": {"name": "r²SCAN, with Bader's analysis of the density", "program": "our DFT code", "known_error": "In our tests on over 100 crystals, our DFT code's and VASP's mean charges of an element differed by 0.01 e in the median, and by about 0.3 e at most, in perchlorates, where our DFT code's match a calculation with all the electrons."}, "notes": ["A Bader charge is not an oxidation state: in a salt it's usually smaller, and in an alloy it also counts how the atoms share the space.", "Our own script averages the atoms' charges, and gives any maximum of the density on a bond between two like atoms of a non-metal or metalloid to those atoms.", "Electrons between the atoms, as in an electride, count as an atom's unless the density has a maximum there."], "structure": {"cell": {"a": 6.687, "b": 11.56, "c": 6.679, "beta": 109.44}, "sites": [["Cu", "2a", 0, 0, 0], ["Sc", "4i", 0.2335, 0, 0.7613], ["Sc", "8j", 0.235, 0.1569, 0.236], ["Se", "2d", 0, 0.5, 0.5], ["Se", "4g", 0, 0.3344, 0], ["Se", "4h", 0, 0.1733, 0.5]], "relaxed_in": "r²SCAN", "starting_structure": "a calculated one from the Alexandria database"}, "values": {"mean_charges_e": {"Cu": -2.17, "Sc": 1.59, "Se": -1.48}, "mean_basin_volumes_Å3": {"Cu": 27.6, "Sc": 11.6, "Se": 29.3}}, "ground_state": {"method": "r²SCAN", "program": "our DFT code", "energy_above_hull_meV_per_atom": 2, "magnetic_order": "none"}, "run_times": {"this_property": ["Our DFT code, r²SCAN single point with Bader charges (12 atoms, 448 k-points): 26 s on 16 vCPUs (AMD EPYC)."]}}